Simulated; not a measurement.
{"formula": "HgIn2Te4", "space_group": "I-42m", "property": "the gap in a hybrid made for molecules, with unscreened exchange at long range", "method": {"name": "a long-range corrected hybrid, starting from the crystal as relaxed in r²SCAN+rVV10", "program": "dft", "settings": {"hybrid": "CAM-B3LYP"}, "run_in": "CAM-B3LYP", "as_run": ["The DFT code calculated the crystal as relaxed in r²SCAN+rVV10, with no atom moved, in CAM-B3LYP, which has 19% exact exchange at short range and 65% at long range, with parameters fitted to molecules."], "in_general": "CAM-B3LYP (Yanai et al., 2004) and LC-ωPBE (Vydrov and Scuseria, 2006) lack a crystal's screening. Spin–orbit coupling and zero-point motion are left out. Allowing for those, in our tests CAM-B3LYP's gaps were 1 to 3 eV too wide in semiconductors and main-group oxides, and LC-ωPBE's 4 to 5, reaching 5 and 7 with partly filled d shells. CAM-B3LYP was within about 1 eV in alkali halides and alkaline-earth fluorides. The DFT code gives the levels and the moments. Our own scripts find the band edges, taking levels between the k-mesh's points from a like hybrid of shorter range.", "caveats": ["Spin–orbit coupling, which is left out, may narrow this gap. In our tests on 257 tellurides, pooled over methods from PBE and r²SCAN to hybrids and G₀W₀, it took 0.2 eV off the gap in the median, and up to 0.6.", "Two orderings of Hg and In have been reported. This is the one in I-42m, and the one in I-4 is calculated apart."]}, "notes": ["The DFT code calculated the crystal as relaxed in r²SCAN+rVV10, with no atom moved, in CAM-B3LYP, which has 19% exact exchange at short range and 65% at long range, with parameters fitted to molecules."], "values": {"band_gap_by_CAM-B3LYP_in_eV": 3.42}, "structure": {"cell": {"a": 6.217, "c": 12.663}, "sites": [["Hg", "2a", 0, 0, 0], ["In", "4d", 0, 0.5, 0.25], ["Te", "8i", 0.2794, 0.2794, 0.1131]], "relaxed_in": "r²SCAN+rVV10", "starting_structure": "a guess, made by ordering Hg and In as in a defect stannite, in the cell of an entry of the Crystallography Open Database"}, "notes_on_the_results": {"notes": ["Band gap (CAM-B3LYP): 3.42 eV, direct, at Γ. Spin–orbit coupling, which is left out, may narrow this gap. In our tests on 257 tellurides, pooled over methods from PBE and r²SCAN to hybrids and G₀W₀, it took 0.2 eV off the gap in the median, and up to 0.6. r²SCAN+rVV10's own gap is 0.86 eV, and direct."]}, "run_times": {"this_calculation": ["CAM-B3LYP single point (7 atoms, 75 k-points): 55 s on 16 vCPUs (Intel Xeon).", "The DFT code, double-range-separated hybrid single point with band energies (7 atoms, 75 k-points, bands at 4 k-points): 2.4 min on 16 vCPUs (Intel Xeon).", "Together these used 53 vCPU-minutes."]}}